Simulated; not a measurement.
{"formula": "Ba3SbP", "space_group": "P2_1/c", "property": "spin–orbit splittings at the band edges", "method": {"name": "r²SCAN with spin–orbit coupling", "program": "dft", "known_error": "In our tests on 11 semiconductors with no atom heavier than tellurium, r²SCAN's split-off energies were typically 5% under the measured ones (in Carrier and Wei, arXiv:cond-mat/0403409), while its gaps are usually too narrow, and its spin splittings have had only one test against measurement (Sakano et al., arXiv:1205.3005)."}, "notes": ["The bands, and so the gap, were made self-consistent with spin–orbit coupling, with no atom moved.", "The crystal has an inversion, which with time reversal keeps every level twofold, so no band's spins are split.", "Coordinates of k are in the reciprocal axes of the conventional cell.", "The remaining notes are on the crystal's structure and ground state.", "Without spin–orbit coupling, a narrow gap in r²SCAN+rVV10 of a compound of Sb, Te, Hg or Tl can be too wide as well as too narrow."], "values": {"r²SCAN_gap_without_the_coupling_eV": 0.96, "r²SCAN_gap_with_the_coupling_eV": 0.96, "valence_top_at": "near k = (0.21, 0.25, 0.21)", "conduction_bottom_at": "near k = (0.06, 0, 0.48)", "valence_spin_splitting_meV": 0, "valence_spin_splitting_coefficient_α_eV_Å": 0, "conduction_spin_splitting_meV": 0, "conduction_spin_splitting_coefficient_α_eV_Å": 0}, "structure": {"cell": {"a": 9.634, "b": 8.948, "c": 9.319, "beta": 100.26}, "sites": [["Ba", "4e", 0.0464, 0.0005, 0.2192], ["Ba", "4e", 0.2602, 0.6109, 0.0783], ["Ba", "4e", 0.3718, 0.2082, 0.9793], ["Sb", "4e", 0.4062, 0.5654, 0.7628], ["P", "4e", 0.0636, 0.216, 0.5159]], "relaxed_in": "r²SCAN+rVV10", "starting_structure": "a calculated one from the Alexandria database"}, "ground_state": {"method": "r²SCAN+rVV10", "program": "dft", "energy_above_hull_meV_per_atom": 29, "magnetic_order": "none"}, "notes_on_the_results": {"notes": ["Without the coupling, neither edge is a threefold level that lies clear of the other bands, so no split-off energy is given."]}, "run_times": {"this_property": ["r²SCAN single point (20 atoms, 18 k-points): 19 s on 4 vCPUs (AMD EPYC).", "r²SCAN single point (20 atoms, 54 k-points): 15 s on 16 vCPUs (AMD EPYC).", "r²SCAN single point with band energies, 3 runs (20 atoms, 18 k-points): from 11 s (bands at 10 k-points) to 32 s (bands at 70 k-points) on 16 vCPUs (AMD EPYC), summing to 63 s.", "r²SCAN+SOC single point with band energies (20 atoms, 18 k-points, with a search for the band edges over many further k-points): 73 s on 16 vCPUs (AMD EPYC).", "Together these used 42 vCPU-minutes."]}}